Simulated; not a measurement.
{"formula": "K4Au2SbAs", "space_group": "Amm2", "property": "Bader charges", "method": {"name": "r²SCAN+rVV10, with Bader's analysis of the density", "program": "our DFT code", "known_error": "In our tests on over 100 crystals, our DFT code's and VASP's mean charges of an element differed by 0.01 e in the median, and by about 0.3 e at most, in perchlorates, where our DFT code's match a calculation with all the electrons."}, "notes": ["A Bader charge is not an oxidation state: in a salt it's usually smaller, and in an alloy it also counts how the atoms share the space.", "Our own script averages the atoms' charges, and gives any maximum of the density on a bond between two like atoms of a non-metal or metalloid to those atoms.", "The values leave out spin–orbit coupling.", "The remaining notes are on the crystal's structure and ground state.", "The gap in r²SCAN+rVV10 is typically 20 to 30% too narrow, by our tests.", "With spin–orbit coupling a gap in r²SCAN+rVV10 is usually too narrow, so it needn't be nearer the real one than the gap without."], "values": {"mean_charges_e": {"K": 0.75, "Au": -0.63, "Sb": -0.82, "As": -0.94}, "mean_basin_volumes_Å3": {"K": 23.1, "Au": 34.7, "Sb": 46.1, "As": 39.2}}, "structure": {"cell": {"a": 6.347, "b": 10.125, "c": 7.686}, "sites": [["K", "4d", 0, 0.1658, 0], ["K", "4e", 0.5, 0.1763, 0.3188], ["Au", "4c", 0.2638, 0, 0.6749], ["Sb", "2a", 0, 0, 0.4071], ["As", "2b", 0.5, 0, 0.9358]], "relaxed_in": "r²SCAN+rVV10", "starting_structure": "a calculated one from the Open Quantum Materials Database"}, "ground_state": {"method": "r²SCAN+rVV10", "program": "our DFT code", "energy_above_hull_meV_per_atom": 3, "magnetic_order": "none"}, "run_times": {"this_property": ["Our DFT code, r²SCAN+rVV10 single point with Bader charges (8 atoms, 150 k-points): 44 s on 4 vCPUs (Intel Xeon)."]}}